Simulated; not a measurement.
{"formula": "MgSnN2", "space_group": "I-42d", "property": "piezoelectric response", "method": {"name": "r²SCAN, from the Berry phases and stresses of strained cells, the Born charges and the vibrations at Γ, at 0 K", "program": "dft", "known_error": "In our tests of r²SCAN on three crystals like wurtzite, d₃₃ was 2 to 20% from the measured one, and a soft crystal's coefficients, or those whose electrons' and atoms' parts largely cancel, can be much further off."}, "notes": ["The coefficients are the independent ones of one domain, in Voigt's notation, with x along a and y in the plane of a and b. e is for a held strain, and d for a free crystal. Both change sign in the inverted crystal.", "The values leave out spin–orbit coupling.", "The remaining notes are on the crystal's structure and ground state.", "The gap in r²SCAN is typically 20 to 30% too narrow, by our tests."], "values": {"largest_longitudinal_e_C_per_m2": 0.67, "largest_longitudinal_d_pC_per_N": 3.3, "largest_shear_d_pC_per_N": 6.7, "size_of_hydrostatic_d_pC_per_N": 0.0, "largest_longitudinal_g_mV_m_per_N": 37.9, "largest_thickness_coupling_k2_percent": 1.9, "largest_shear_thickness_coupling_k2_percent": 4.0, "largest_clamped_film_e31f_C_per_m2": 0.64, "largest_harvesting_figure_GPa": 4.6, "e_C_per_m2": {"e14": 0.55, "e36": 0.64}, "d_pC_per_N": {"d14": 5.3, "d36": 6.7}, "elastic_constants_GPa": {"C11": 176, "C12": 106, "C13": 115, "C33": 184, "C44": 103, "C66": 95.4}}, "structure": {"cell": {"a": 4.83, "c": 9.564}, "sites": [["Mg", "4a", 0, 0, 0], ["Sn", "4b", 0, 0, 0.5], ["N", "8d", 0.254, 0.25, 0.125]], "relaxed_in": "r²SCAN", "starting_structure": "a calculated one from the Open Quantum Materials Database"}, "ground_state": {"method": "r²SCAN", "program": "dft", "energy_above_hull_meV_per_atom": 21, "magnetic_order": "none"}, "notes_on_the_results": {"notes": ["The longitudinal e is largest in size along (x, y, z) = (0.58, 0.58, 0.58), at +0.67 C/m². Of that, −0.68 comes from the electrons with the atoms held, and +1.35 from the atoms' shifts.", "A plate's most nearly longitudinal thickness vibration has a coupling k² of up to 1.9%, with the plate's normal along (x, y, z) = (0.59, 0.59, 0.56). Along it, the static permittivity with the cell held is 9.6, and the stiffness against stretching is 268 GPa. A shear thickness vibration's k² is up to 4.0%, with the normal along (x, y, z) = (0.72, 0.00, 0.69). Its motion is along (x, y, z) = (0.00, 1.00, 0.00), with an e of 0.59 C/m² in size and a stiffness at zero field of 99.1 GPa. The static permittivity along that normal is 9.7.", "In a film that its substrate holds in the plane, the transverse coefficient e₃₁,f, which is the charge on its faces for a stretch in the plane, is up to 0.64 C/m² in size, with the film's normal along c. With that normal, e₃₁,f is −0.64 C/m² for a stretch along (x, y, z) = (0.71, −0.71, 0.00), against +0.64 for one across that. Of the −0.64, +0.64 comes from the electrons with the atoms held, and −1.28 from the atoms' shifts, to which the vibration at 492 cm⁻¹ (72% N and 26% Mg, by kinetic energy) gives −0.75. The harvesting figure e₃₁,f²/ε is up to 4.6 GPa, with the normal along c, where the film's relative permittivity is 10.2.", "In size, the largest longitudinal d is 3.3 pC/N, along (x, y, z) = (0.58, 0.58, 0.58). The largest voltage coefficient g of a plate with electrodes on its faces, which is d over the free crystal's permittivity, both along its normal, is 37.9 mV m/N, along (x, y, z) = (0.58, 0.58, 0.56). The largest shear coefficient of any cut is 6.7 pC/N in size, with the field along c, and the shear in the plane normal to the field. The crystal isn't polar, so an equal pressure on all sides gives no polarisation.", "The remaining notes are on the crystal's structure and ground state.", "The crystal lies 21 meV per atom above another structure of this formula, one from the Materials Project in space group Pna2_1."]}, "run_times": {"this_property": ["r²SCAN DFPT Γ-point phonons, permittivity and Born charges with their ground state (8 atoms, 200 k-points, further k-points of its own for the field's response): 28 s on 16 vCPUs (AMD EPYC).", "r²SCAN single point with Berry-phase polarisation, 5 runs (8 atoms, 7×7×7 k-mesh): 9 to 16 s each on 4 vCPUs (AMD EPYC), summing to 65 s.", "Together these used 12 vCPU-minutes."]}}